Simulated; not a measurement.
{"formula": "AgAl2O(BO3)2", "space_group": "C2", "property": "lattice thermal conductivity", "of": {"temperature_K": 300}, "method": {"name": "harmonic phonons by finite displacements in r²SCAN", "program": "Our DFT code for the forces and phonopy 4.13 for the interpolation, with our own scripts for the force constants and sums", "known_error": "In our tests of r²SCAN, 11 of 136 crystals with a measured structure had an imaginary mode, and in 7 crystals whose lowest mode was at 20i to 73i cm⁻¹, VASP's lay within 9 cm⁻¹ of it."}, "notes": ["Wavevectors q are in the reciprocal axes of the conventional cell.", "The remaining notes are on the crystal's structure and ground state.", "r²SCAN can choose the wrong magnetic order, or give one to a crystal that really has none."], "caution": "Some of these results are doubtful; see the notes after them.", "values": {"conductivity_W_per_m_K": null}, "structure": {"cell": {"a": 8.294, "b": 4.771, "c": 8.281, "beta": 110.64}, "sites": [["Ag", "2a", 0, 0, 0], ["Al", "4c", 0.0872, 0.4629, 0.7163], ["B", "4c", 0.2166, 0.4628, 0.1941], ["O", "2b", 0, 0.4533, 0.5], ["O", "4c", 0.0621, 0.3411, 0.1863], ["O", "4c", 0.1502, 0.7986, 0.806], ["O", "4c", 0.2261, 0.7488, 0.1949]], "relaxed_in": "r²SCAN", "starting_structure": "a calculated one from the Open Quantum Materials Database"}, "ground_state": {"method": "r²SCAN", "program": "our DFT code", "energy_above_hull_meV_per_atom": 108, "magnetic_order": "ferromagnetic", "kind_of_order_is_decided_in_this_method": false}, "notes_on_the_results": {"notes": ["No conductivity was calculated, since the Boltzmann equation needs every phonon to be real.", "There are imaginary modes at 6 of the 6 wavevectors that were calculated. The lowest calculated mode is 125i cm⁻¹ at q = (0, 0, 1/2). It has 57% of its kinetic energy on Ag and 33% on O, and moves the atoms mostly along a. Ag moves furthest. So the crystal would distort at 0 K, unless zero-point motion prevents it. Heat can make such a structure stable, which harmonic phonons can't show.", "The remaining notes are on the crystal's structure and ground state.", "The crystal's relaxation began in space group R32 with 12 atoms in the primitive cell, and didn't keep that symmetry.", "The magnetic order is undecided, since the lowest states are too close to rank with confidence.", "Without a U, the gap in r²SCAN of a compound with moments on an open d shell can be several times too narrow."]}, "run_times": {"this_property": ["Our DFT code, r²SCAN single point, 166 runs (spin-polarised): from 14 s (12 atoms, 480 k-points) to 3.1 min (24 atoms, 240 k-points) on 16 vCPUs, summing to 2.5 h.", "Our DFT code, PBEsol+U single point, 6 runs (12 atoms, spin-polarised): from 9 s (32 k-points, light settings) to 55 s (256 k-points) on 4 vCPUs (Intel Xeon), summing to 2.3 min.", "Our DFT code, PBEsol+U search for the lowest filling of the orbitals, 2 runs (12 atoms, 18 k-points, spin-polarised, light settings): 6 to 8 s each on 4 vCPUs (Intel Xeon).", "Our DFT code, PBEsol+U relaxation (12 atoms, 108 k-points, spin-polarised, 8 steps): 15 s on 16 vCPUs (Intel Xeon).", "Our DFT code, PBEsol+U single point with band energies, 3 runs (12 atoms, 240 k-points, spin-polarised): from 11 s (bands at 14 k-points) to 23 s (bands at 233 k-points) on 16 vCPUs, summing to 48 s.", "Our DFT code, PBEsol+U DFPT permittivity and Born charges with their ground state (12 atoms, 240 k-points, further k-points of its own for the field's response, spin-polarised): 44 s on 16 vCPUs (AMD EPYC).", "phonopy, phonon spectrum and thermal properties from given force constants (12 atoms): 5 s on 4 vCPUs (AMD EPYC).", "phonopy, phonon density of states from given force constants (12 atoms): 3 s on 4 vCPUs (AMD EPYC).", "Together these used 40 vCPU-hours."]}}